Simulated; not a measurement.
{"formula": "NaBO2", "space_group": "R-3c", "property": "infrared spectrum", "method": {"name": "r²SCAN, from the harmonic vibrations at Γ and the Born charges", "program": "dft", "known_error": "In our tests of r²SCAN on 200 measured infrared and Raman lines of 41 crystals, half of the frequencies were within 1.6% and nine in ten within 7%, soft ones worst, but no intensity was compared with a measurement."}, "notes": ["By symmetry, the optical modes are 4A1g + 12Eg, seen in Raman spectra alone; 7A2u + 11Eu, seen in infrared spectra alone; and 4A1u + 8A2g, seen in neither.", "Only a few kinds of bond are examined in naming a mode's motion, so it may also stretch others.", "The lines are at their harmonic, transverse frequencies. Stability away from Γ wasn't calculated. Intensities are areas, averaged over directions and for a mole of the formula as it's written. A relative one has the largest as 100, and is null where symmetry forbids the line. Brackets give the direction of the field that is absorbed. Only the main shares of the kinetic energy are given.", "The remaining notes are on the crystal's structure and ground state.", "The gap in r²SCAN is typically 20 to 30% too narrow, by our tests."], "caution": "Some of these results are doubtful; see the notes after them.", "values": {"infrared_active_lines": 18, "strongest_line_cm-1": 1456, "its_intensity_km_per_mol": 1001, "total_intensity_km_per_mol": 2309, "highest_polar_longitudinal_frequency_cm-1": 1561, "lines": [{"frequency_cm-1": 61, "symmetry": "A2u (∥ c)", "relative_intensity": 0, "raman_active": false, "kinetic_energy": "O 83%", "motion": "turns B₃O₆ groups"}, {"frequency_cm-1": 98, "symmetry": "A2g", "relative_intensity": null, "raman_active": false, "kinetic_energy": "O 84%", "motion": "turns B₃O₆ groups"}, {"frequency_cm-1": 110, "symmetry": "A2g", "relative_intensity": null, "raman_active": false, "kinetic_energy": "O 64%, Na 19%, B 17%"}, {"frequency_cm-1": 125, "symmetry": "Eu (⊥ c)", "relative_intensity": 6, "raman_active": false, "kinetic_energy": "Na 86%"}, {"frequency_cm-1": 133, "symmetry": "Eg", "relative_intensity": null, "raman_active": true, "kinetic_energy": "Na 97%"}, {"frequency_cm-1": 136, "symmetry": "Eg", "relative_intensity": null, "raman_active": true, "kinetic_energy": "O 76%"}, {"frequency_cm-1": 146, "symmetry": "Eg", "relative_intensity": null, "raman_active": true, "kinetic_energy": "O 73%, B 19%", "motion": "shifts B₃O₆ groups"}, {"frequency_cm-1": 148, "symmetry": "A1g", "relative_intensity": null, "raman_active": true, "kinetic_energy": "Na 100%"}, {"frequency_cm-1": 149, "symmetry": "Eu (⊥ c)", "relative_intensity": 0, "raman_active": false, "kinetic_energy": "O 94%", "motion": "bends B₃O₆ groups"}, {"frequency_cm-1": 159, "symmetry": "A2u (∥ c)", "relative_intensity": 1, "raman_active": false, "kinetic_energy": "O 50%, Na 42%"}, {"frequency_cm-1": 165, "symmetry": "A2g", "relative_intensity": null, "raman_active": false, "kinetic_energy": "Na 73%, O 22%"}, {"frequency_cm-1": 180, "symmetry": "A2u (∥ c)", "relative_intensity": 2, "raman_active": false, "kinetic_energy": "Na 90%"}, {"frequency_cm-1": 182, "symmetry": "Eu (⊥ c)", "relative_intensity": 2, "raman_active": false, "kinetic_energy": "Na 94%"}, {"frequency_cm-1": 193, "symmetry": "Eg", "relative_intensity": null, "raman_active": true, "kinetic_energy": "Na 88%"}, {"frequency_cm-1": 203, "symmetry": "A2g", "relative_intensity": null, "raman_active": false, "kinetic_energy": "Na 66%, O 33%"}, {"frequency_cm-1": 206, "symmetry": "A1u", "relative_intensity": null, "raman_active": false, "kinetic_energy": "Na 100%"}, {"frequency_cm-1": 217, "symmetry": "A2g", "relative_intensity": null, "raman_active": false, "kinetic_energy": "O 57%, Na 38%"}, {"frequency_cm-1": 224, "symmetry": "A2u (∥ c)", "relative_intensity": 5, "raman_active": false, "kinetic_energy": "O 72%, Na 27%", "motion": "bends B₃O₆ groups"}, {"frequency_cm-1": 231, "symmetry": "Eg", "relative_intensity": null, "raman_active": true, "kinetic_energy": "Na 51%, O 44%"}, {"frequency_cm-1": 236, "symmetry": "Eu (⊥ c)", "relative_intensity": 1, "raman_active": false, "kinetic_energy": "O 77%", "motion": "turns B₃O₆ groups"}, {"frequency_cm-1": 239, "symmetry": "Eu (⊥ c)", "relative_intensity": 12, "raman_active": false, "kinetic_energy": "Na 70%, O 27%"}, {"frequency_cm-1": 250, "symmetry": "Eg", "relative_intensity": null, "raman_active": true, "kinetic_energy": "O 56%, Na 41%"}, {"frequency_cm-1": 368, "symmetry": "Eu (⊥ c)", "relative_intensity": 0, "raman_active": false, "kinetic_energy": "O 95%", "motion": "bends B₃O₆ groups"}, {"frequency_cm-1": 391, "symmetry": "Eg", "relative_intensity": null, "raman_active": true, "kinetic_energy": "O 96%", "motion": "bends B₃O₆ groups"}, {"frequency_cm-1": 474, "symmetry": "Eg", "relative_intensity": null, "raman_active": true, "kinetic_energy": "O 79%, B 21%", "motion": "bends B₃O₆ groups"}, {"frequency_cm-1": 479, "symmetry": "Eu (⊥ c)", "relative_intensity": 0, "raman_active": false, "kinetic_energy": "O 78%, B 22%", "motion": "bends B₃O₆ groups"}, {"frequency_cm-1": 611, "symmetry": "A2u (∥ c)", "relative_intensity": 0, "raman_active": false, "kinetic_energy": "O 62%, B 38%", "motion": "bends B₃O₆ groups"}, {"frequency_cm-1": 611, "symmetry": "A2g", "relative_intensity": null, "raman_active": false, "kinetic_energy": "O 63%, B 37%", "motion": "bends B₃O₆ groups"}, {"frequency_cm-1": 625, "symmetry": "A1u", "relative_intensity": null, "raman_active": false, "kinetic_energy": "O 72%, B 28%"}, {"frequency_cm-1": 627, "symmetry": "A1g", "relative_intensity": null, "raman_active": true, "kinetic_energy": "O 73%, B 27%"}, {"frequency_cm-1": 681, "symmetry": "Eg", "relative_intensity": null, "raman_active": true, "kinetic_energy": "B 86%", "motion": "bends B₃O₆ groups"}, {"frequency_cm-1": 696, "symmetry": "A2u (∥ c)", "relative_intensity": 12, "raman_active": false, "kinetic_energy": "B 74%, O 26%", "motion": "bends B₃O₆ groups"}, {"frequency_cm-1": 711, "symmetry": "Eu (⊥ c)", "relative_intensity": 0, "raman_active": false, "kinetic_energy": "B 83%, O 17%", "motion": "bends B₃O₆ groups"}, {"frequency_cm-1": 756, "symmetry": "A2g", "relative_intensity": null, "raman_active": false, "kinetic_energy": "B 72%, O 28%", "motion": "bends B₃O₆ groups"}, {"frequency_cm-1": 774, "symmetry": "A1u", "relative_intensity": null, "raman_active": false, "kinetic_energy": "O 100%"}, {"frequency_cm-1": 774, "symmetry": "A1g", "relative_intensity": null, "raman_active": true, "kinetic_energy": "O 100%"}, {"frequency_cm-1": 963, "symmetry": "Eu (⊥ c)", "relative_intensity": 1, "raman_active": false, "kinetic_energy": "O 85%, B 15%", "motion": "stretches B–O"}, {"frequency_cm-1": 974, "symmetry": "Eg", "relative_intensity": null, "raman_active": true, "kinetic_energy": "O 85%", "motion": "stretches B–O"}, {"frequency_cm-1": 1096, "symmetry": "A2g", "relative_intensity": null, "raman_active": false, "kinetic_energy": "B 50%, O 50%", "motion": "stretches B–O antisymmetrically"}, {"frequency_cm-1": 1096, "symmetry": "A2u (∥ c)", "relative_intensity": 0, "raman_active": false, "kinetic_energy": "B 51%, O 49%", "motion": "stretches B–O antisymmetrically"}, {"frequency_cm-1": 1211, "symmetry": "Eg", "relative_intensity": null, "raman_active": true, "kinetic_energy": "B 67%, O 33%", "motion": "stretches B–O"}, {"frequency_cm-1": 1245, "symmetry": "Eu (⊥ c)", "relative_intensity": 87, "raman_active": false, "kinetic_energy": "B 67%, O 33%", "motion": "stretches B–O"}, {"frequency_cm-1": 1456, "symmetry": "Eu (⊥ c)", "relative_intensity": 100, "raman_active": false, "kinetic_energy": "B 69%, O 31%", "motion": "stretches B–O"}, {"frequency_cm-1": 1475, "symmetry": "Eg", "relative_intensity": null, "raman_active": true, "kinetic_energy": "B 70%, O 30%", "motion": "stretches B–O"}, {"frequency_cm-1": 1580, "symmetry": "A1u", "relative_intensity": null, "raman_active": false, "kinetic_energy": "B 72%, O 28%", "motion": "stretches B–O"}, {"frequency_cm-1": 1582, "symmetry": "A1g", "relative_intensity": null, "raman_active": true, "kinetic_energy": "B 73%, O 27%", "motion": "stretches B–O"}]}, "structure": {"cell": {"a": 11.861, "c": 6.346}, "sites": [["Na", "18e", 0.4376, 0, 0.25], ["B", "18e", 0.1213, 0, 0.25], ["O", "18e", 0.2315, 0, 0.25], ["O", "18e", 0.8834, 0, 0.25]], "relaxed_in": "r²SCAN", "starting_structure": "a calculated one from the Materials Project"}, "ground_state": {"method": "r²SCAN", "program": "dft", "energy_above_hull_meV_per_atom": 0, "magnetic_order": "none"}, "notes_on_the_results": {"notes": ["The second strongest line, at 1245 cm⁻¹, is 87% as strong as the strongest, so a small error could make them change places.", "The Born charges, as means over directions and each element's atoms, are 1.10 for Na, 1.91 for B and −1.50 for O. A line's dipole needn't follow from the mean Born charges, since their principal values run from 0.79 to 2.85 for B and from −2.47 to −0.75 for O."]}, "run_times": {"this_property": ["r²SCAN DFPT Γ-point phonons, permittivity and Born charges with their ground state (24 atoms, 54 k-points, further k-points of its own for the field's response): 36 s on 16 vCPUs (AMD EPYC)."]}}